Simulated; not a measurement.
{"property": "core-level binding energies and their shifts (XPS)", "surface": "Ru(0001), with a full layer of H in fcc hollows", "species": "Hf(OEt)4 (tetraethoxohafnium), after a reaction on the surface. It has become C8H21HfO4 (with H from the slab, bonded to the surface's Ru). Within the slab 3 Ru–H bonds opened.", "structure_from": "r²SCAN+rVV10 in our DFT code relaxed it, after a search with a learned potential. That search was for the whole adsorbate and met this product on the way, so other products may lie lower, and the barrier to it wasn't calculated. In that functional it lies at -1.17 eV from the clean slab and the free adsorbate.", "series": ["Core levels of the products of the adsorption of compounds of Hf on Ru(0001), with a full layer of H in fcc hollows, changing the ligands", "Core levels of the products of the adsorption of Hf(OEt)4 on Ru(0001), changing how the surface is ended"], "slab": "The slab was cut from the bulk crystal, with 4 atomic layers. The lowest 2 are held at the bulk's places. Its pattern was then repeated in a wider cell. Here its cell has 100 Ru, 45 H, Hf, 8 C and 4 O in all, on 1.57 nm², which makes 0.63 of the added species per nm².", "definition": "A binding energy is the energy that takes one electron out of that atom's core shell, with the other electrons relaxed and the nuclei held, as in the main line of an X-ray photoelectron spectrum (XPS). It counts from the Fermi level. For a shift from a gas, the clean face's work function is added. A shift is this line less the other, so that a positive one is a higher binding energy. Its initial-state part is the change in the depth of the shell's Kohn–Sham level without a hole, and its final-state part is the rest, which is negative where the hole is better screened. Satellites, multiplets and vibrations are left out.", "method": "Plane-wave PAW DFT in VASP 6.6.1, in r²SCAN, RPBE and PBEsol, all on that one structure, with a cutoff of 450 eV, real-space projectors, Gaussian smearing of 0.15 eV, a shifted 3×3 mesh, and the Coulomb kernel cut off across the vacuum. The PAW files are Ru, H, Hf_sv_GW, C and O. Each energy is the difference of two self-consistent total energies, with and without the hole (ΔSCF). The hole is spherical and has no spin, and the rest of the core is frozen. The runs have no spin. The electron goes to the Fermi level. Our own classical correction, for a charge and its mirror image with the calculated dipole, takes out the repulsion of the hole's periodic images. Charges are Bader's, from critic2, and count the hole's own. They're only a rough guide to a shift, since a hole makes its atom's basin swell, and the border between two atoms of one element moves easily. So a species' gain of Bader electrons overstates what the hole draws from the slab, most of all where its atom is bonded to the surface. A bond here is a distance within about 0.4 Å of the sum of two covalent radii.", "scale": "The calculation gives only differences, so each functional is made to match one measured line of each element, which no shift depends on: Hf 4f7/2 at 14.2 eV from the Fermi level in hafnium (as given by the X-Ray Data Booklet); O 1s at 539.9 eV in H2O gas (as given by Ozaki et al., 2016); C 1s at 290.84 eV in CH4 gas (as given by Wang and Chong, 2025); Ru 3d5/2 at 280 eV from the Fermi level in ruthenium (as given by the X-Ray Data Booklet).", "known_errors": "Our lab check was on faces of metals, clean and with atoms or small molecules. r²SCAN missed 19 measured shifts of the substrate's own top atoms by 0.07 eV on average, or 20% of their mean size (RPBE by 0.06 eV and PBEsol by 0.06 eV), and by 0.1 at most, and had the right sign in 15 of the 15 of 0.2 eV or more. It missed 34 binding energies by 0.20 eV on average, or 0.05% (RPBE by 0.26 eV and PBEsol by 0.27 eV), and by 0.7 at most. In a change of those from one species or surface to another it missed by 0.29 eV, or 23% of the changes' mean size. That met our own marks. It had no case like this one, with such a species on this sort of substrate, so these values' errors may be larger. A transition metal's own line in a compound is less sure: r²SCAN missed 6 measured shifts of Ti, Cr, Fe and Co between gases by 0.45 eV on average, or 18% (HSE06 by 0.30 eV). The scale of Hf is set in a metallic crystal, and carries over to other materials less well. On such scales r²SCAN's binding energies of gases were off from measurements by -0.1 to +0.1 eV for Sn, -1.2 to -0.3 eV for Ti, -1.1 to -0.3 eV for Cr, +0.3 to +0.4 eV for Fe and +0.2 to +0.9 eV for Co (at most 0.3%), and no other element was tested. A distance between such a line and another element's has that error too, and shifts between like compounds should be surer. On the molecules by which we chose the PAW files, r²SCAN's shifts differed on average from those of all-electron PySCF, whose whole core relaxes, by 0.04 eV for Hf (2%; 3 molecules; 0.25 eV in the final-state part alone), 0.03 eV for O (2%; 8 molecules; 0.05 eV in the final-state part alone), 0.05 eV for C (1%; 10 molecules; 0.03 eV in the final-state part alone) and 0.34 eV for Ru (5%; 3 molecules; 0.07 eV in the final-state part alone). In tests on Al, Cu or Ru, a line moved by 0.02 eV on average and 0.07 at most with the holes twice as far apart, at the same coverage (6 holes, in PBEsol); by 0.01 eV on average and 0.02 at most with a finer k-mesh (6 holes, in PBEsol); by 0.04 eV on average and 0.14 at most with a cutoff of 600 eV and exact projectors (6 holes, in r²SCAN). At the top of a tall species the holes' distance moved one by 0.11 eV. No thicker slab of a metal was tested. No shift of a surface species from a free molecule was checked against measurements, and such a one also has the error of the face's vacuum level. The lines are for this coverage, and include the field of the species in the other cells. In three PBEsol tests outside metals, a quarter of the coverage moved a line by 0.14 to 0.37 eV, or 14 to 27% of the species' change to the vacuum level. A line also depends on its structure: bonds 0.02 Å shorter moved one molecule's Hf 4f by 0.22 eV.", "substrate": {"about": "Its own lines are of a hole in a supercell of 96 atoms of the bulk crystal, at the slab's calculated lattice. The scales' crystals have lattices of their own, so even a pure metal's line can differ a little from the one that sets its scale.", "binding_energy_eV": {"Ru 3d5/2": {"r²SCAN": 279.99, "RPBE": 280.0, "PBEsol": 279.99}}, "clean_face's_work_function_eV": {"r²SCAN": 5.0, "RPBE": 4.84, "PBEsol": 5.03}, "work_function_with_the_species_in_r²SCAN_eV": 4.25}, "lines": [{"line": "Hf 4f7/2", "atom": "Hf1", "which_is": "Hf in C8H21HfO4, bonded to 4 O, and to 3 Ru of the surface", "atoms_like_it_with_itself": 1, "bond_lengths_ang": {"O": [1.91, 1.94, 1.97, 2.33], "surface Ru": [2.96, 3.16, 3.46]}, "height_over_the_clean_face's_outermost_heavy_atom_ang": 2.7, "binding_energy_eV": {"r²SCAN": 15.53, "RPBE": 15.4, "PBEsol": 15.27}, "shifts": [{"from": "free Hf(OEt)4's Hf bonded to 4 O", "eV": {"r²SCAN": -0.82, "RPBE": -0.83, "PBEsol": -0.74}, "initial-state_part_in_r²SCAN_eV": 1.38, "final-state_part_in_r²SCAN_eV": -2.2}], "in_r²SCAN": {"bader_charge_without_and_with_the_hole_e": [2.41, 2.33], "species'_gain_of_bader_electrons_with_the_hole": 0.75, "correction_for_the_hole's_images_already_included_eV": -0.02}}, {"line": "O 1s", "atom": "O2", "which_is": "O in C8H21HfO4, bonded to H, C and Hf", "atoms_like_it_with_itself": 1, "bond_lengths_ang": {"H": [0.97], "C": [1.45], "Hf": [2.33]}, "height_over_the_clean_face's_outermost_heavy_atom_ang": 2.9, "binding_energy_eV": {"r²SCAN": 533.22, "RPBE": 533.2, "PBEsol": 533.22}, "shifts": [{"from": "free Hf(OEt)4's O bonded to C and Hf (the mean of 4 such atoms, at 536.63 eV in r²SCAN, which lie from 536.56 to 536.74)", "eV": {"r²SCAN": 1.59, "RPBE": 1.53, "PBEsol": 1.5}, "initial-state_part_in_r²SCAN_eV": 2.74, "final-state_part_in_r²SCAN_eV": -1.15}], "in_r²SCAN": {"bader_charge_without_and_with_the_hole_e": [-1.24, -0.88], "species'_gain_of_bader_electrons_with_the_hole": 0.33, "correction_for_the_hole's_images_already_included_eV": -0.07}}, {"line": "C 1s", "atom": "C3", "which_is": "C in C8H21HfO4, bonded to 2 H, O and C", "atoms_like_it_with_itself": 3, "bond_lengths_ang": {"H": [1.1, 1.1], "O": [1.41], "C": [1.52]}, "height_over_the_clean_face's_outermost_heavy_atom_ang": 4.1, "binding_energy_eV": {"r²SCAN": 286.0, "RPBE": 286.01, "PBEsol": 285.97}, "shifts": [{"from": "free Hf(OEt)4's C bonded to 2 H, O and C", "eV": {"r²SCAN": -0.86, "RPBE": -0.89, "PBEsol": -0.85}, "initial-state_part_in_r²SCAN_eV": 0.66, "final-state_part_in_r²SCAN_eV": -1.52}], "in_r²SCAN": {"bader_charge_without_and_with_the_hole_e": [0.57, -0.52], "species'_gain_of_bader_electrons_with_the_hole": 0.31, "range_of_the_like_atoms'_initial-state_shifts_from_this_one_eV": [-0.08, 0.16], "correction_for_the_hole's_images_already_included_eV": -0.13}}, {"line": "C 1s", "atom": "C4", "which_is": "C in C8H21HfO4, bonded to 2 H, O and C", "atoms_like_it_with_itself": 1, "bond_lengths_ang": {"H": [1.09, 1.09], "O": [1.45], "C": [1.51]}, "height_over_the_clean_face's_outermost_heavy_atom_ang": 3.6, "binding_energy_eV": {"r²SCAN": 286.5, "RPBE": 286.49, "PBEsol": 286.42}, "shifts": [{"from": "free Hf(OEt)4's C bonded to 2 H, O and C", "eV": {"r²SCAN": -0.35, "RPBE": -0.42, "PBEsol": -0.4}, "initial-state_part_in_r²SCAN_eV": 1.2, "final-state_part_in_r²SCAN_eV": -1.55}], "in_r²SCAN": {"bader_charge_without_and_with_the_hole_e": [0.44, -0.62], "species'_gain_of_bader_electrons_with_the_hole": 0.32, "correction_for_the_hole's_images_already_included_eV": -0.1}}, {"line": "O 1s", "atom": "O5", "which_is": "O in C8H21HfO4, bonded to C and Hf", "atoms_like_it_with_itself": 2, "bond_lengths_ang": {"C": [1.41], "Hf": [1.94]}, "height_over_the_clean_face's_outermost_heavy_atom_ang": 3.8, "binding_energy_eV": {"r²SCAN": 530.67, "RPBE": 530.68, "PBEsol": 530.81}, "shifts": [{"from": "free Hf(OEt)4's O bonded to C and Hf (the mean of 4 such atoms, at 536.63 eV in r²SCAN, which lie from 536.56 to 536.74)", "eV": {"r²SCAN": -0.95, "RPBE": -0.99, "PBEsol": -0.9}, "initial-state_part_in_r²SCAN_eV": 0.72, "final-state_part_in_r²SCAN_eV": -1.67}], "in_r²SCAN": {"bader_charge_without_and_with_the_hole_e": [-1.2, -0.7], "species'_gain_of_bader_electrons_with_the_hole": 0.39, "correction_for_the_hole's_images_already_included_eV": -0.09}}, {"line": "O 1s", "atom": "O6", "which_is": "O in C8H21HfO4, bonded to C and Hf", "atoms_like_it_with_itself": 1, "bond_lengths_ang": {"C": [1.4], "Hf": [1.91]}, "height_over_the_clean_face's_outermost_heavy_atom_ang": 3.1, "binding_energy_eV": {"r²SCAN": 530.79, "RPBE": 530.79, "PBEsol": 530.95}, "shifts": [{"from": "free Hf(OEt)4's O bonded to C and Hf (the mean of 4 such atoms, at 536.63 eV in r²SCAN, which lie from 536.56 to 536.74)", "eV": {"r²SCAN": -0.83, "RPBE": -0.88, "PBEsol": -0.77}, "initial-state_part_in_r²SCAN_eV": 1.17, "final-state_part_in_r²SCAN_eV": -2.0}], "in_r²SCAN": {"bader_charge_without_and_with_the_hole_e": [-1.2, -0.71], "species'_gain_of_bader_electrons_with_the_hole": 0.39, "correction_for_the_hole's_images_already_included_eV": -0.05}}, {"line": "C 1s", "atom": "C7", "which_is": "C in C8H21HfO4, bonded to 3 H and C", "atoms_like_it_with_itself": 3, "bond_lengths_ang": {"H": [1.09, 1.09, 1.09], "C": [1.52]}, "height_over_the_clean_face's_outermost_heavy_atom_ang": 4.2, "binding_energy_eV": {"r²SCAN": 284.54, "RPBE": 284.63, "PBEsol": 284.53}, "shifts": [{"from": "free Hf(OEt)4's C bonded to 3 H and C", "eV": {"r²SCAN": -0.83, "RPBE": -0.86, "PBEsol": -0.83}, "initial-state_part_in_r²SCAN_eV": 0.6, "final-state_part_in_r²SCAN_eV": -1.43}], "in_r²SCAN": {"bader_charge_without_and_with_the_hole_e": [0.07, -1.1], "species'_gain_of_bader_electrons_with_the_hole": 0.26, "range_of_the_like_atoms'_initial-state_shifts_from_this_one_eV": [-0.03, 0.08], "correction_for_the_hole's_images_already_included_eV": -0.15}}, {"line": "C 1s", "atom": "C8", "which_is": "C in C8H21HfO4, bonded to 3 H and C", "atoms_like_it_with_itself": 1, "bond_lengths_ang": {"H": [1.09, 1.09, 1.09], "C": [1.51]}, "height_over_the_clean_face's_outermost_heavy_atom_ang": 5.1, "doubt": "With a hole in every cell the work function is under 2 eV, so the species probably draws too many electrons. In one such test, putting the holes twice as far apart cut those by 30%, and the line by 0.11 eV.", "binding_energy_eV": {"r²SCAN": 285.35, "RPBE": 285.48, "PBEsol": 285.35}, "shifts": [{"from": "free Hf(OEt)4's C bonded to 3 H and C", "eV": {"r²SCAN": -0.03, "RPBE": -0.01, "PBEsol": -0.01}, "initial-state_part_in_r²SCAN_eV": 1.1, "final-state_part_in_r²SCAN_eV": -1.13}], "in_r²SCAN": {"bader_charge_without_and_with_the_hole_e": [-0.05, -1.11], "species'_gain_of_bader_electrons_with_the_hole": 0.29, "correction_for_the_hole's_images_already_included_eV": -0.27}}, {"line": "Ru 3d5/2", "atom": "Ru9", "which_is": "surface Ru bonded to 2 H and 9 Ru, and to Hf of the species", "atoms_like_it_with_itself": 2, "bond_lengths_ang": {"H": [1.79, 1.82], "Ru": "2.63 to 2.73", "species Hf": [2.96]}, "height_over_the_clean_face's_outermost_heavy_atom_ang": 0.0, "binding_energy_eV": {"r²SCAN": 279.68, "RPBE": 279.7, "PBEsol": 279.68}, "shifts": [{"from": "the substrate's own line", "eV": {"r²SCAN": -0.31, "RPBE": -0.29, "PBEsol": -0.31}, "initial-state_part_in_r²SCAN_eV": -0.31, "final-state_part_in_r²SCAN_eV": 0.0}], "in_r²SCAN": {"bader_charge_without_and_with_the_hole_e": [-0.09, -0.38], "range_of_the_like_atoms'_initial-state_shifts_from_this_one_eV": [0.0, 0.05], "correction_for_the_hole's_images_already_included_eV": 0.0}}, {"line": "Ru 3d5/2", "atom": "Ru10", "which_is": "surface Ru bonded to 2 H and 9 Ru", "atoms_like_it_with_itself": 1, "bond_lengths_ang": {"H": [1.91, 1.93], "Ru": "2.61 to 2.73"}, "height_over_the_clean_face's_outermost_heavy_atom_ang": 0.0, "binding_energy_eV": {"r²SCAN": 279.78, "RPBE": 279.78, "PBEsol": 279.79}, "shifts": [{"from": "the substrate's own line", "eV": {"r²SCAN": -0.22, "RPBE": -0.21, "PBEsol": -0.21}, "initial-state_part_in_r²SCAN_eV": -0.11, "final-state_part_in_r²SCAN_eV": -0.11}], "in_r²SCAN": {"bader_charge_without_and_with_the_hole_e": [0.16, -0.14], "correction_for_the_hole's_images_already_included_eV": 0.0}}, {"line": "Ru 3d5/2", "atom": "Ru11", "which_is": "surface Ru bonded to 3 H and 9 Ru, and to Hf of the species", "atoms_like_it_with_itself": 1, "bond_lengths_ang": {"H": [1.89, 1.93, 1.96], "Ru": "2.61 to 2.72", "species Hf": [3.46]}, "height_over_the_clean_face's_outermost_heavy_atom_ang": 0.0, "binding_energy_eV": {"r²SCAN": 279.74, "RPBE": 279.75, "PBEsol": 279.75}, "shifts": [{"from": "the substrate's own line", "eV": {"r²SCAN": -0.26, "RPBE": -0.24, "PBEsol": -0.25}, "initial-state_part_in_r²SCAN_eV": -0.17, "final-state_part_in_r²SCAN_eV": -0.09}], "in_r²SCAN": {"bader_charge_without_and_with_the_hole_e": [0.18, -0.13], "correction_for_the_hole's_images_already_included_eV": 0.0}}], "agreement_of_the_functionals": {"shifts_whose_sign_they_agree_on": 10, "shifts_whose_sign_they_disagree_on": 0, "other_shifts_within_0.1_eV_of_zero_in_one_or_more": 1, "their_mean_span": "0.05 eV, or 8% of the shifts' mean size"}, "clean_face's_top_atoms'_binding_energies_in_r²SCAN_eV": ["Ru bonded to 3 H and 9 Ru, 0.0 Å deep: 279.77", "Ru bonded to 12 Ru, 2.1 Å deep: 280.10"], "structure": {"about": "In Å, with z along the outward normal. The atoms with lines are numbered, and the rest of the species and the slab's nearest atoms follow.", "cell_ang": [[13.485, 0.0, 0.0], [-6.743, 11.678, 0.0], [0.0, 0.0, 22.0]], "atoms": ["Hf1 0.00 0.00 0.00", "O2 2.13 0.93 0.15", "C3 -1.48 2.39 1.35", "C4 2.58 2.10 0.88", "O5 -0.35 1.61 1.03", "O6 -1.65 -0.88 0.40", "C7 -1.08 3.86 1.42", "C8 2.68 1.82 2.36", "Ru9 -0.35 1.09 -2.73", "Ru10 2.31 1.08 -2.75", "Ru11 -1.70 -1.24 -2.75", "H 2.64 0.15 0.43", "C 2.36 -3.35 1.34", "C 1.01 -2.68 1.22", "O 1.18 -1.31 0.88", "H 2.24 -4.41 1.58", "H 2.91 -3.28 0.40", "H 2.96 -2.88 2.13", "H 0.41 -3.18 0.46", "H 0.47 -2.74 2.17", "H 3.40 1.02 2.56", "H 1.71 1.52 2.75", "H 3.02 2.71 2.88", "H 3.54 2.41 0.45", "H 1.84 2.87 0.67", "C -2.90 -2.73 1.32", "C -2.87 -1.25 0.98", "H -2.72 -3.33 0.42", "H -2.12 -2.97 2.05", "H -3.87 -3.00 1.73", "H -3.04 -0.64 1.87", "H -3.68 -1.01 0.26", "H -0.34 4.01 2.20", "H -0.67 4.18 0.47", "H -1.95 4.48 1.65", "H -1.89 2.06 2.31", "H -2.26 2.25 0.59", "H -1.67 0.43 -1.72", "H -0.32 2.58 -1.69", "H -3.08 -2.03 -1.74", "H 2.34 2.71 -1.75", "H 3.74 0.28 -1.73", "H -0.28 -2.02 -1.71", "H -3.07 2.66 -1.71", "H -4.40 0.32 -1.71", "H 3.69 -4.36 -1.71", "H 0.99 -4.36 -1.71", "H -1.71 4.99 -1.71", "H 2.32 -1.97 -1.71", "H -1.71 -4.35 -1.71", "Ru 2.34 -0.46 -4.86", "Ru 0.99 1.87 -4.86", "Ru -1.71 -2.80 -4.85", "Ru -0.36 -0.46 -4.86", "Ru -3.06 -0.46 -4.85", "H 5.02 2.64 -1.70", "Ru 3.68 1.87 -4.84", "Ru -1.71 1.88 -4.87", "Ru 0.98 -1.22 -2.74", "Ru 3.67 -1.24 -2.74", "Ru 0.98 3.42 -2.75"]}, "run_times": ["the ground state of a slab in VASP, in PBEsol and then RPBE and then r²SCAN (158 atoms): 11,925 s on 16 vCPUs (AMD EPYC).", "a core hole of a slab in VASP, in PBEsol and then RPBE and then r²SCAN, 11 runs (158 atoms): 4,511 to 9,598 s each on 16 vCPUs (AMD EPYC, Intel Xeon)."]}